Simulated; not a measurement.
{"formula": "AcRuO4Cl", "space_group": "C2/m", "property": "band gap", "method": {"name": "HSE06, without phonons or spin–orbit coupling", "program": "dft", "known_error": "In our one test on a magnet of a 4d or 5d metal HSE06's gap was about 2 eV wider than the measured one, and in 44 magnetic insulators of 3d metals it missed by 0.7 eV on average."}, "notes": ["Whether the gap is direct is judged in the zone of the magnetic cell, which is twice as large as the crystal's primitive cell and folds its bands.", "Spin–orbit coupling, which is left out, may change this gap.", "An atomic sphere holds only a third to three quarters of a 4d or 5d ion's spin.", "The remaining notes are on the crystal's structure and ground state.", "The magnetic orders were compared without spin–orbit coupling, which is strong on Ru, and can change which is lowest.", "r²SCAN can choose the wrong magnetic order, or give one to a crystal that really has none."], "values": {"band_gap_eV": 2.35, "gap_type": "direct", "least_direct_gap_eV": 2.35, "band_gap_with_spin_orbit_eV": null, "sizes_of_the_largest_moments_within_atomic_spheres_μB": {"Ru": 0.79, "O": 0.19}}, "structure": {"cell": {"a": 10.782, "b": 7.66, "c": 7.194, "beta": 103.85}, "sites": [["Ac", "4i", 0.2227, 0, 0.125], ["Ru", "4i", 0.3659, 0, 0.7302], ["Cl", "4i", 0.022, 0, 0.7629], ["O", "4i", 0.2835, 0, 0.4913], ["O", "4i", 0.4696, 0, 0.2383], ["O", "8j", 0.1857, 0.3276, 0.1349]], "relaxed_in": "r²SCAN", "starting_structure": "a calculated one from the Alexandria database"}, "ground_state": {"method": "r²SCAN", "program": "dft", "energy_above_hull_meV_per_atom": 49, "band_gap_eV": 1.06, "band_gap_with_spin_orbit_eV": 1.04, "magnetic_order": "antiferromagnetic"}, "notes_on_the_results": {"notes": ["HSE06 with spin–orbit coupling isn't set up here for magnets. The change that the coupling makes in r²SCAN would leave a gap of 2.33 eV, but what it does to this partly filled shell there needn't hold in HSE06."]}, "run_times": {"this_property": ["HSE06 single point with band energies (28 atoms, 12 k-points, bands at 3 k-points, spin-polarised): 71 s on 32 vCPUs (Intel Xeon)."]}}